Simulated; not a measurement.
{"formula": "SrPd4Au8", "space_group": "I4/mmm", "property": "Bader charges", "method": {"name": "r²SCAN, with Bader's analysis of the density", "program": "our DFT code", "known_error": "In our tests on over 100 crystals, our DFT code's and VASP's mean charges of an element differed by 0.01 e in the median, and by about 0.3 e at most, in perchlorates, where our DFT code's match a calculation with all the electrons."}, "notes": ["Sites are numbered by element in the order of the structure's list, and are given only where an element's atoms differ by 0.05 e or more.", "A Bader charge is not an oxidation state: in a salt it's usually smaller, and in an alloy it also counts how the atoms share the space.", "Our own script averages the atoms' charges, and gives any maximum of the density on a bond between two like atoms of a non-metal or metalloid to those atoms.", "Electrons between the atoms, as in an electride, count as an atom's unless the density has a maximum there.", "The values leave out spin–orbit coupling."], "values": {"mean_charges_e": {"Sr": 1.5, "Pd": -0.03, "Au": -0.17}, "charges_of_unlike_sites_e": {"Au1": -0.14, "Au2": -0.21}, "mean_basin_volumes_Å3": {"Sr": 17.4, "Pd": 15.8, "Au": 19.8}}, "structure": {"cell": {"a": 9.265, "c": 5.566}, "sites": [["Sr", "2a", 0, 0, 0], ["Pd", "8f", 0.25, 0.25, 0.25], ["Au", "8i", 0.3417, 0, 0], ["Au", "8j", 0.2781, 0.5, 0]], "relaxed_in": "r²SCAN", "starting_structure": "a calculated one from the Alexandria database"}, "ground_state": {"method": "r²SCAN", "program": "our DFT code", "energy_above_hull_meV_per_atom": 23, "magnetic_order": "none"}, "run_times": {"this_property": ["Our DFT code, r²SCAN single point with Bader charges (13 atoms, 360 k-points): 43 s on 4 vCPUs (AMD EPYC)."]}}